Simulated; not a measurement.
{"formula": "LaOF", "space_group": "P4/nmm", "property": "band gap", "method": {"name": "HSE06, without phonons or spin–orbit coupling, but for the values that name the coupling", "program": "dft"}, "notes": ["HSE06's band edges were sought on its k-mesh, at points where the ground state's bands lie at or near their edges, and where its own levels pointed to a narrower gap. So a place that symmetry doesn't fix is usually taken from those bands, and is only rough.", "Coordinates of k are in the reciprocal axes of the conventional cell."], "structure": {"origin_choice": 2, "cell": {"a": 4.077, "c": 5.826}, "sites": [["La", "2c", 0.25, 0.25, 0.2156], ["O", "2a", 0.75, 0.25, 0], ["F", "2b", 0.75, 0.25, 0.5]], "relaxed_in": "r²SCAN", "starting_structure": "a guess, made by putting other elements into another crystal's structure, and relaxing or resizing it with learned potentials"}, "values": {"band_gap_eV": 6.36, "gap_type": "indirect", "valence_top_at": "near k = (0.27, 0.27, 0.48)", "conduction_bottom_at": "M", "least_direct_gap_eV": 6.46, "least_direct_gap_at": "near k = (0.35, 0.35, 0.5)", "band_gap_with_spin_orbit_eV": 6.36}, "ground_state": {"method": "r²SCAN", "program": "dft", "energy_above_hull_meV_per_atom": 0, "band_gap_eV": 5.05, "magnetic_order": "none"}, "notes_on_the_results": {"notes": ["Spin–orbit coupling doesn't change the gap in r²SCAN on this structure, and so is taken not to change HSE06's.", "The remaining notes are on the crystal's structure and ground state.", "The crystal's relaxation began in space group P2_1/c with 12 atoms in the primitive cell, and ended within 0.03 Å of the higher symmetry of space group P4/nmm."], "on_the_method": {"known_error": "In our tests on 19 crystals other than halides to which it gave over 6 eV, HSE06 missed the measured gap, mostly an edge of absorption, by 0.65 eV on average, and was usually too narrow."}}, "run_times": {"this_property": ["HSE06 single point with band energies (6 atoms, 64 k-points, bands at 4 k-points): 7 s on 16 vCPUs (AMD EPYC).", "r²SCAN+SOC single point with band energies (6 atoms, 96 k-points, with a search for the band edges over many further k-points): 5 s on 16 vCPUs (AMD EPYC).", "Together these used 3.2 vCPU-minutes.", "Of these, the runs added for a study of the band edges with spin–orbit coupling (methods run: r²SCAN+SOC) used 80 vCPU-seconds.", "A calculation may also rest on runs that weren't added for it."]}}